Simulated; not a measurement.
{"formula": "Ti3Zn2Al", "space_group": "P4/mmm", "property": "altermagnetism and spin splitting", "method": {"name": "r²SCAN", "program": "dft", "known_error": "Its classing of a given order agreed with a second analysis for all 137 antiferromagnets in our tests, so it is as sure as the calculated order and structure."}, "notes": ["The remaining notes are on the crystal's structure and ground state.", "r²SCAN can give a metal moments that are too large, or that the real one lacks, and can choose the wrong order."], "caution": "The crystal's structure or ground state is in some doubt; see the notes after the results.", "values": {"is_altermagnet": false, "largest_spin_moment_within_a_sphere_μB": 0.74}, "structure": {"cell": {"a": 2.799, "c": 11.959}, "sites": [["Ti", "1a", 0, 0, 0], ["Ti", "2g", 0, 0, 0.3267], ["Zn", "2h", 0.5, 0.5, 0.1636], ["Al", "1d", 0.5, 0.5, 0.5]], "relaxed_in": "r²SCAN", "starting_structure": "a calculated one from the Open Quantum Materials Database"}, "ground_state": {"method": "r²SCAN", "program": "dft", "energy_above_hull_meV_per_atom": 1, "magnetic_order": "antiferromagnetic", "kind_of_order_is_decided_in_this_method": false}, "notes_on_the_results": {"notes": ["In the calculated order, spins are opposed in 1/4 of the Ti1–Ti1 pairs at 2.80 Å and in 1/4 of the Ti2–Ti2 pairs at 2.80 Å. An element's sites are numbered as they come in the structure. The real crystal's pattern can be another.", "It isn't an altermagnet, since a translation takes one spin's atoms to the other's, which makes the two spins' bands the same at every k-point. None of the orders that were searched is one.", "The remaining notes are on the crystal's structure and ground state.", "The magnetic order is undecided, since the lowest states are too close to rank with confidence.", "In its magnetic order, a distortion strains the crystal by up to 0.4% and shifts atoms by up to 0.02 Å, which is averaged out in the structure that is given."]}}